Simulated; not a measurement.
{"material": "amorphous SiO₂/largely crystalline HfO₂ with an oxide layer of 50% Na and 50% Zr", "family": "dipole layers between amorphous silica and largely crystalline hafnia", "design": {"dopant": "Zr", "codopant": "Na", "share": 50}, "added_cations_1e14_per_cm2": {"Na": 3.63, "Zr": 3.63}, "method": "Learned potentials made this structure. NEP89 quenched the two films, and PET-MAD relaxed them, and then, with every mass set to 25 u, melted the middle of the stack at 5000 K, held it at 3200 K for 4.5 ps, cooled it to 1400 K in 9 ps and then to 100 K, and relaxed it. r²SCAN at 500 eV (PAW, Γ point, dipole correction) then relaxed it for up to 12 steps, towards 0.12 eV/Å. Atoms tagged 0 stayed where the potentials put them, and those tagged 2 moved as one body. The undoped stacks' and crystalline oxides' values were calculated beforehand in the DFT code, with the same PAW files. A threshold shift is the vacuum step of a blank, which is the same stack with a layer of HfO₂, less this stack's.", "check_against_measurements": "This method missed its check: for six elements, differences between mean shifts were 0.32 V off, where 0.25 was allowed and predicting no change gives 0.44. That supports a large change's direction, and not its size. The other quantities are unchecked. No measured shift was compared for Na. No measured shift was compared for Zr.", "limits": "There is no silicon channel, gate metal or fixed charge, and the layer was put at the interface by hand. The potentials have no explicit long-range electrostatics. PET-MAD's energies favour large dipoles more than r²SCAN's do, so it probably exaggerates differences between layers. The slab's free faces can set its gap. The melt's height is fixed by an assumed volume for each oxide, which the added thickness mostly repeats.", "note": "This is one small glass. Its step scatters from glass to glass by 0.6 to 1.2 V, depending on the layer, so only the mean of many is a prediction. A state's shares are as the DFT code divides it among the atoms, and another division would give other shares.", "zero_of_the_shifts": "The blank only adds HfO₂ to HfO₂, which should shift nothing, yet its vacuum step lies 0.26 ± 0.05 V from that of the stack with no layer, for an unknown cause. So the zero of these shifts is unsure by about that much, and those from the blank were mostly more negative than the measured ones.", "threshold_shift_of_all_cells_V": {"mean": -0.966, "standard_error": 0.083, "cells": 127, "mean_from_the_stack_with_no_layer": -0.701}, "r2SCAN": {"vacuum_step_hafnia_less_silica_eV": -0.559, "slab_gap_eV": 4.04, "highest_filled_state_shares": {"Si": 0.02, "O": 0.94, "Hf": 0.03, "Na": 0.0, "Zr": 0.0}, "lowest_empty_state_shares": {"Si": 0.0, "O": 0.4, "Hf": 0.6, "Na": 0.0, "Zr": 0.0}, "threshold_shift_V": -0.062, "largest_force_left_eV_per_angstrom": 0.078, "dopants": {"Na": {"effective_coordination_number": 4.23, "oxygen_bond_angstrom": 2.442, "share_of_its_oxygens_on_Si": 0.68, "share_of_its_oxygens_on_Hf": 0.47}, "Zr": {"effective_coordination_number": 5.05, "oxygen_bond_angstrom": 2.073, "share_of_its_oxygens_on_Si": 0.47, "share_of_its_oxygens_on_Hf": 0.41}}, "Si_O_Si_bridges": 41, "oxygens_on_one_Si": 14, "O_O_bonds": 0}, "structure_from_the_learned_potentials": {"cell_angstrom": [10.5, 10.5, 29.0], "elements": "Si O O Si Si O O O O Si O O O Si O Si O Si O O O O Si O Si Si Si Si O O Si O O O Si Si Si Si O O O O Si O O O Si O O O O O O O O Si O O O O O O O O O Si O Si O Si O Si O O O Hf O O Hf O Hf Hf Hf O O Hf Hf O Hf O O O Hf O Hf O O O O O Hf Hf O O Hf O Hf O O O O O O Hf Hf O O Hf O O O O O Hf O Hf O O O Hf O Hf O O O Hf Hf O O Hf O O O O Na Zr O O O Na Na Zr O O O Zr Na O O Zr O O", "tags": "011110101110101011011100011100110011010010000101001111111101111000100001212211212121211222211211112122212211112111122122121122222212211212112121111111111111111111", "positions_angstrom": [[6.169, 8.598, 8.693], [10.397, 1.118, 12.423], [9.932, 3.18, 9.946], [9.049, 0.507, 11.789], [6.38, 3.91, 11.692], [3.147, 6.063, 6.934], [3.339, 5.225, 13.048], [7.966, 6.501, 6.19], [5.5, 8.167, 10.144], [8.245, 8.084, 12.224], [2.157, 5.386, 16.186], [3.481, 0.656, 8.354], [6.265, 5.03, 12.864], [1.668, 5.991, 7.624], [6.7, 8.098, 12.659], [1.436, 3.488, 6.325], [8.435, 5.626, 14.89], [1.727, 0.128, 14.893], [7.749, 8.847, 8.884], [5.761, 4.509, 16.164], [4.994, 1.377, 10.296], [9.284, 7.736, 13.412], [9.06, 3.06, 6.67], [9.16, 4.525, 7.315], [2.323, 1.757, 8.541], [9.29, 4.316, 10.907], [2.889, 6.729, 12.743], [0.801, 6.811, 10.352], [2.502, 4.258, 5.312], [5.231, 5.897, 5.534], [8.881, 7.89, 9.62], [9.342, 4.199, 12.532], [0.892, 1.212, 9.063], [1.892, 6.64, 9.104], [5.38, 8.544, 11.801], [9.427, 4.589, 14.113], [6.396, 6.218, 6.678], [9.928, 8.324, 14.802], [6.425, 4.864, 7.615], [9.197, 1.808, 7.704], [2.322, 7.2, 14.2], [5.918, 7.503, 7.533], [6.14, 3.351, 7.038], [2.119, 2.193, 6.989], [5.834, 2.175, 8.108], [2.938, 2.895, 9.551], [3.899, 4.96, 5.961], [5.115, 10.045, 12.181], [10.445, 3.09, 5.73], [4.702, 3.563, 6.289], [8.98, 0.557, 16.182], [3.093, 0.066, 14.058], [10.343, 5.534, 10.575], [8.085, 0.741, 13.083], [4.168, 7.562, 12.238], [4.075, 2.668, 10.727], [3.45, 2.286, 12.131], [8.89, 0.905, 10.187], [7.493, 2.953, 6.155], [1.745, 6.953, 11.636], [8.241, 7.11, 10.912], [10.462, 8.168, 10.03], [7.66, 4.239, 10.698], [9.209, 6.753, 8.522], [0.376, 6.528, 6.703], [5.028, 0.92, 8.772], [8.791, 9.411, 11.51], [9.854, 1.72, 9.186], [5.696, 10.062, 8.272], [9.309, 6.097, 7.073], [1.32, 4.409, 7.685], [1.352, 6.157, 15.061], [7.346, 10.076, 21.87], [8.658, 8.498, 15.82], [2.092, 2.341, 23.636], [5.596, 3.712, 22.161], [9.076, 2.945, 19.898], [0.22, 8.558, 17.982], [3.848, 6.296, 23.264], [0.273, 7.212, 15.608], [2.096, 3.711, 22.163], [5.662, 9.972, 18.538], [9.095, 8.962, 22.163], [5.606, 3.506, 20.007], [5.599, 5.151, 23.687], [7.233, 2.111, 19.588], [0.182, 7.374, 19.628], [7.345, 7.55, 21.679], [0.348, 6.298, 23.264], [0.343, 7.55, 21.679], [9.096, 7.592, 23.637], [2.083, 10.067, 16.374], [1.81, 9.868, 18.312], [5.598, 10.401, 23.686], [2.279, 4.696, 18.076], [7.114, 8.509, 17.834], [7.302, 5.925, 17.781], [10.485, 0.538, 18.538], [2.093, 7.591, 23.639], [1.861, 6.235, 19.301], [2.095, 8.962, 22.165], [7.348, 6.297, 23.263], [3.841, 7.55, 21.68], [8.996, 8.727, 19.994], [0.346, 1.048, 23.261], [0.346, 10.075, 21.873], [0.484, 2.281, 19.456], [5.584, 8.686, 20.068], [5.523, 0.892, 20.02], [4.568, 0.999, 17.708], [0.342, 2.299, 21.677], [3.928, 3.429, 17.906], [6.797, 2.976, 17.824], [9.518, 1.295, 14.432], [7.459, 7.253, 19.539], [9.096, 10.4, 23.687], [3.84, 2.299, 21.678], [5.646, 4.805, 18.292], [0.348, 4.826, 21.874], [2.097, 10.4, 23.687], [3.857, 8.881, 18.145], [5.593, 2.342, 23.632], [2.227, 3.488, 19.997], [3.854, 7.368, 19.515], [2.099, 5.149, 23.688], [3.846, 1.048, 23.262], [9.093, 2.342, 23.633], [3.846, 4.826, 21.873], [5.594, 7.592, 23.635], [9.096, 3.713, 22.161], [2.277, 0.993, 19.42], [7.347, 1.049, 23.26], [3.845, 10.075, 21.873], [2.059, 8.678, 20.026], [0.617, 3.55, 17.951], [5.596, 8.963, 22.162], [3.935, 2.107, 19.521], [7.342, 2.302, 21.676], [5.704, 6.22, 19.811], [8.992, 9.808, 17.653], [9.097, 5.151, 23.687], [9.159, 6.165, 19.56], [7.347, 4.828, 21.871], [4.014, 5.987, 18.036], [4.342, 6.047, 9.808], [4.955, 4.983, 14.341], [5.8, 0.923, 15.119], [4.337, 3.029, 14.651], [5.549, 6.92, 15.136], [1.574, 2.887, 13.068], [8.938, 3.864, 17.165], [5.311, 2.369, 16.321], [5.029, 4.025, 10.686], [0.313, 9.66, 14.486], [6.193, 2.498, 12.42], [4.839, 1.194, 13.327], [3.909, 8.696, 15.443], [9.199, 3.204, 14.901], [0.501, 5.087, 14.175], [7.281, 6.857, 16.001], [1.011, 1.561, 14.858], [7.559, 0.407, 18.596]]}, "structure_after_r2SCAN": {"cell_angstrom": [10.5, 10.5, 29.0], "elements": "Si O O Si Si O O O O Si O O O Si O Si O Si O O O O Si O Si Si Si Si O O Si O O O Si Si Si Si O O O O Si O O O Si O O O O O O O O Si O O O O O O O O O Si O Si O Si O Si O O O Hf O O Hf O Hf Hf Hf O O Hf Hf O Hf O O O Hf O Hf O O O O O Hf Hf O O Hf O Hf O O O O O O Hf Hf O O Hf O O O O O Hf O Hf O O O Hf O Hf O O O Hf Hf O O Hf O O O O Na Zr O O O Na Na Zr O O O Zr Na O O Zr O O", "tags": "011110101110101011011100011100110011010010000101001111111101111000100001212211212121211222211211112122212211112111122122121122222212211212112121111111111111111111", "positions_angstrom": [[6.169, 8.598, 8.693], [10.456, 1.05, 12.419], [9.926, 3.186, 9.915], [9.086, 0.482, 11.793], [6.385, 3.886, 11.664], [3.147, 6.063, 6.934], [3.346, 5.137, 12.982], [7.966, 6.501, 6.19], [5.516, 8.119, 10.126], [8.245, 8.043, 12.205], [2.171, 5.26, 16.13], [3.481, 0.656, 8.354], [6.265, 4.989, 12.851], [1.668, 5.991, 7.624], [6.705, 8.043, 12.662], [1.436, 3.488, 6.325], [8.466, 5.576, 14.842], [1.757, 0.009, 14.833], [7.749, 8.847, 8.884], [5.786, 4.338, 16.094], [4.99, 1.376, 10.291], [9.326, 7.656, 13.339], [9.06, 3.06, 6.67], [9.16, 4.525, 7.315], [2.323, 1.757, 8.541], [9.288, 4.305, 10.892], [2.914, 6.652, 12.71], [0.8, 6.805, 10.355], [2.502, 4.258, 5.312], [5.231, 5.897, 5.534], [8.877, 7.887, 9.615], [9.331, 4.143, 12.509], [0.892, 1.212, 9.063], [1.892, 6.64, 9.104], [5.397, 8.477, 11.776], [9.457, 4.535, 14.082], [6.396, 6.218, 6.678], [9.963, 8.227, 14.732], [6.425, 4.864, 7.615], [9.197, 1.808, 7.704], [2.389, 7.108, 14.186], [5.918, 7.503, 7.533], [6.14, 3.351, 7.038], [2.119, 2.193, 6.989], [5.834, 2.175, 8.108], [2.946, 2.904, 9.528], [3.899, 4.96, 5.961], [5.124, 9.984, 12.1], [10.445, 3.09, 5.73], [4.702, 3.563, 6.289], [9.033, 0.45, 16.151], [3.101, -0.031, 13.962], [10.342, 5.528, 10.578], [8.123, 0.765, 13.076], [4.194, 7.479, 12.196], [4.071, 2.67, 10.711], [3.433, 2.26, 12.097], [8.916, 0.891, 10.196], [7.493, 2.953, 6.155], [1.751, 6.934, 11.636], [8.227, 7.088, 10.886], [10.456, 8.164, 10.041], [7.659, 4.233, 10.673], [9.209, 6.753, 8.522], [0.376, 6.528, 6.703], [5.028, 0.92, 8.772], [8.758, 9.394, 11.515], [9.854, 1.72, 9.186], [5.696, 10.062, 8.272], [9.309, 6.097, 7.073], [1.32, 4.409, 7.685], [1.391, 6.067, 15.013], [7.393, 9.852, 21.777], [8.696, 8.401, 15.746], [2.139, 2.117, 23.543], [5.643, 3.488, 22.067], [9.117, 2.741, 19.803], [0.275, 8.381, 17.901], [3.895, 6.072, 23.17], [0.309, 7.121, 15.544], [2.143, 3.487, 22.07], [5.703, 9.782, 18.463], [9.142, 8.738, 22.07], [5.65, 3.299, 19.916], [5.646, 4.927, 23.594], [7.275, 1.915, 19.494], [0.23, 7.173, 19.534], [7.391, 7.326, 21.586], [0.395, 6.074, 23.17], [0.39, 7.326, 21.586], [9.143, 7.368, 23.543], [2.138, 9.904, 16.289], [1.868, 9.675, 18.228], [5.644, 10.177, 23.593], [2.316, 4.496, 18.001], [7.146, 8.314, 17.731], [7.344, 5.746, 17.694], [10.542, 0.347, 18.46], [2.14, 7.367, 23.545], [1.901, 6.031, 19.227], [2.142, 8.738, 22.071], [7.394, 6.073, 23.169], [3.888, 7.326, 21.587], [9.038, 8.52, 19.895], [0.393, 0.824, 23.168], [0.393, 9.851, 21.78], [0.53, 2.091, 19.363], [5.635, 8.476, 19.972], [5.563, 0.686, 19.939], [4.614, 0.81, 17.629], [0.389, 2.075, 21.584], [3.963, 3.238, 17.815], [6.833, 2.784, 17.734], [9.574, 1.245, 14.436], [7.506, 7.051, 19.449], [9.143, 10.176, 23.593], [3.886, 2.075, 21.584], [5.69, 4.618, 18.214], [0.394, 4.602, 21.78], [2.144, 10.176, 23.594], [3.901, 8.684, 18.059], [5.64, 2.118, 23.539], [2.28, 3.289, 19.901], [3.897, 7.169, 19.428], [2.146, 4.925, 23.595], [3.893, 0.824, 23.168], [9.14, 2.118, 23.539], [3.893, 4.602, 21.78], [5.64, 7.368, 23.542], [9.143, 3.489, 22.068], [2.323, 0.798, 19.327], [7.394, 0.825, 23.166], [3.892, 9.851, 21.78], [2.107, 8.476, 19.933], [0.654, 3.364, 17.868], [5.642, 8.739, 22.069], [3.979, 1.908, 19.431], [7.388, 2.078, 21.583], [5.756, 6.014, 19.731], [9.052, 9.653, 17.585], [9.144, 4.927, 23.593], [9.213, 5.962, 19.452], [7.394, 4.604, 21.778], [4.053, 5.786, 17.968], [4.312, 6.038, 9.831], [4.946, 4.874, 14.315], [5.776, 0.771, 15.018], [4.318, 2.91, 14.604], [5.54, 6.787, 15.129], [1.653, 2.897, 13.176], [8.966, 3.825, 17.179], [5.324, 2.211, 16.247], [5.032, 4.017, 10.664], [0.351, 9.56, 14.422], [6.19, 2.464, 12.373], [4.826, 1.126, 13.25], [3.977, 8.616, 15.39], [9.275, 3.157, 14.893], [0.539, 5.021, 14.1], [7.29, 6.778, 15.968], [1.066, 1.456, 14.876], [7.604, 0.204, 18.531]]}, "run_times": ["melt and quench of 2 cells with the learned potential PET-MAD, 64 runs (162 atoms): 2,088 to 6,656 s each on 4 vCPUs (AMD EPYC, Intel Xeon).", "r²SCAN relaxation, 127 runs (162 atoms): 109 to 982 s each on 16 vCPUs (AMD EPYC, Intel Xeon).", "HSE06 single point, 4 runs (162 atoms): 477 to 1,001 s each on 16 vCPUs (AMD EPYC, Intel Xeon)."]}